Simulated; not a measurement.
{"formula": "La4Ru3C5", "space_group": "C2/m", "property": "Mössbauer parameters", "of": {"nucleus": "99Ru"}, "method": {"name": "r²SCAN", "program": "dft", "known_error": "In our tests its isomer shifts missed 11 measured ones by 0.06 mm/s on average, of a range of 1.9."}, "notes": ["The parameters are for atoms at rest. Velocities are for the γ ray of 89.4 keV. The coupling is eQVzz, for the excited level's tabulated quadrupole moment Q of +231 mb (Stone, IAEA, INDC(NDS)-0833, 2021). A site's number counts its element's sites in the structure's order.", "The isomer shift is against Ru metal, from the density at the nucleus by a straight line that is fitted to the measured shifts of 11 sites. Four of those are complex ions, which we calculated in salts of our own choice. We haven't compared this nucleus's calculated couplings with measured ones."], "values": {"sites": {"Ru1": {"isomer_shift_mm_per_s": -0.17, "quadrupole_coupling_mm_per_s": -1.3, "Vzz_1e21_V_per_m2": -16.8, "asymmetry": 0.59, "Vzz_axis": "along b (towards a neighbouring C)"}, "Ru2": {"isomer_shift_mm_per_s": 0.02, "quadrupole_coupling_mm_per_s": -1.68, "Vzz_1e21_V_per_m2": -21.7, "asymmetry": 0.51, "Vzz_axis": "towards a neighbouring C"}}, "mean_isomer_shift_mm_per_s": -0.04}, "structure": {"cell": {"a": 12.065, "b": 4.003, "c": 9.916, "beta": 114.46}, "sites": [["La", "4i", 0.1003, 0, 0.3955], ["La", "4i", 0.2583, 0, 0.8363], ["Ru", "2a", 0, 0, 0], ["Ru", "4i", 0.4525, 0, 0.173], ["C", "2b", 0, 0.5, 0], ["C", "4i", 0.309, 0, 0.3863], ["C", "4i", 0.3872, 0, 0.3225]], "relaxed_in": "r²SCAN", "starting_structure": "a calculated one from the Alexandria database"}, "ground_state": {"method": "r²SCAN", "program": "dft", "energy_above_hull_meV_per_atom": 77, "magnetic_order": "none"}, "notes_on_the_results": {"notes": ["By Löwdin's projections, Ru1's d orbitals hold 7.21 electrons, and dxy + dx²−y² − (dxz + dyz)/2 − dz² is +0.52, with z along the axis of Vzz; Ru2's d orbitals hold 7.28 electrons, and dxy + dx²−y² − (dxz + dyz)/2 − dz² is +0.56, with z along the axis of Vzz. These counts move charge from anions to cations, so they compare only between sites with like neighbours, and to about 0.03 electron. A positive imbalance makes Vzz more positive, but uneven p orbitals, which aren't counted, often outweigh it."]}, "run_times": {"this_property": ["r²SCAN single point with electric field gradients, 2 runs (12 atoms): 13 s (432 k-points) and 23 s (972 k-points) on 16 vCPUs (AMD EPYC).", "r²SCAN single point (12 atoms, 432 k-points): 19 s on 16 vCPUs (AMD EPYC).", "Together these used 15 vCPU-minutes."]}}